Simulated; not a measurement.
{"formula": "Tl6UO12", "space_group": "R-3", "property": "relaxed structure and formation energy", "method": {"name": "r²SCAN", "program": "dft", "known_error": "On compounds of Pa to Cm in our tests, with or without rVV10, it missed over 50 measured formation enthalpies by 0.07 to 0.08 eV per atom and 147 volumes by 2.2% on average. Its competing phases and elements may have used any of our builds. Put on one zero, their energies agreed within 0.13 meV per atom in nine of ten, but about one magnetic run in fifty ended in another state."}, "notes": ["A learned potential took the relaxation's first steps, and DFT finished it. No distortion of lower symmetry was looked for, except any that an order of spins or orbitals brings, so the crystal may be unstable against one.", "The values with spin–orbit coupling rest on a further run, with no atom moved. All the others leave it out. With Pa to Cm we haven't tested the coupling's effect on the formation energy against measurement, and it can differ much between functionals and between programs.", "The hull is built from a list of measured and predicted phases of these elements, in the same method. Most of those were relaxed by a learned potential and then loosely by DFT, which in a few left the potential's cell as it was.", "In our tests the cohesive energies of Th to Cm missed by up to 1 eV per atom.", "Without spin–orbit coupling, which lowers free atoms of Tl, Pb, Bi and Po, the cohesive energy is too high.", "A label such as O1 counts that element's sites, in the structure's order.", "The formation energy is relative to hcp Tl, α-U and O₂ molecules.", "Our list of phases has no other structure of this formula, so none was compared.", "Uranium has no stable isotope, so this crystal is radioactive.", "Where empty 5f levels set the gap, that in r²SCAN can be far narrower than a hybrid functional's, and we haven't tested it against measurement.", "With spin–orbit coupling a gap in r²SCAN is usually too narrow, so it needn't be nearer the real one than the gap without."], "caution": "Some of these results are doubtful; see the notes after them.", "values": {"formation_energy_eV_per_atom": -1.295, "energy_above_hull_meV_per_atom": 5, "cohesive_energy_eV_per_atom": 4.03, "band_gap_eV": 0.62, "gap_is_direct": false, "least_direct_gap_eV": 0.81, "density_g_per_cm3": 10.18, "volume_Å3_per_atom": 14.23, "magnetic_order": "none", "formation_energy_with_spin_orbit_eV_per_atom": -1.277, "band_gap_with_spin_orbit_eV": 0.47, "least_direct_gap_with_spin_orbit_eV": 0.72, "dimensions_of_bonding": 3, "is_polar": false, "nearest_neighbours_Å": {"U–O": 2.08, "Tl–O": 2.17}, "neighbours": {"Tl": "7 O (6 at 2.17 to 2.37 and 1 at 2.91 Å)", "U": "6 O at 2.08 Å [UO₆ octahedron]", "O1": "1 U at 2.08 Å and 3 Tl (1 at 2.29, 1 at 2.36 and 1 at 2.91 Å)", "O2": "4 Tl (1 at 2.17, 1 at 2.20 and 2 at 2.37 Å)"}, "shortest_distances_of_other_pairs_Å": {"Tl–Tl": 3.51, "Tl–U": 3.7}, "lowest_mixture_of_other_formulas": [{"formula": "Tl2O3", "space_group": "Ia-3", "share_of_atoms": 0.789, "formation_energy_eV_per_atom": -0.783, "structure_is_from": "the Materials Project"}, {"formula": "UO3", "space_group": "I4/mmm", "share_of_atoms": 0.21, "formation_energy_eV_per_atom": -3.24, "structure_is_from": "our own calculations"}], "energy_above_that_mixture_meV_per_atom": 5}, "structure": {"cell": {"a": 9.966, "c": 9.427}, "sites": [["Tl", "18f", 0.0344, 0.2512, 0.6448], ["U", "3a", 0, 0, 0], ["O", "18f", 0.0193, 0.1838, 0.8792], ["O", "18f", 0.0177, 0.2189, 0.3951]], "relaxed_in": "r²SCAN", "before_relaxation": {"source": "a calculated one from the Alexandria database", "space_group": "R-3", "cell": {"a": 10.117, "c": 9.53}, "sites": [["Tl", "18f", 0.0344, 0.2514, 0.6449], ["U", "3a", 0, 0, 0], ["O", "18f", 0.0174, 0.181, 0.879], ["O", "18f", 0.0175, 0.2194, 0.3961]]}}, "notes_on_the_results": {"notes": ["With a gap as narrow as this crystal's, r²SCAN can put the wrong valley lowest, as it does in Ge.", "Through its 7 O, Tl shares edges with 8 Tl and 1 U, and corners with 2 Tl and 1 U. Through its 6 O, U shares edges with 6 Tl, and corners with 6 Tl.", "No moments survive from a start with parallel spins.", "The band gap is indirect, from the zone-boundary point k = (0.5, 0, 0.5) to Γ. The least direct gap lies at Γ. Here k is in the reciprocal axes of the conventional cell.", "Spin–orbit coupling changes the gap by at most a third, and on average narrows the direct gaps by under a third of the least one, so the bands are taken not to be inverted by it."]}, "run_times": {"relaxation_and_ground_state": ["The learned potential PET-OMat, first guess at the structure, which DFT may not use (19 atoms): 11 s on 4 vCPUs (AMD EPYC).", "r²SCAN single point, 2 runs (19 atoms, 54 k-points): 7 s and 20 s (spin-polarised) on 4 vCPUs (Intel Xeon).", "r²SCAN single point (19 atoms, 160 k-points): 6 s on 16 vCPUs (Intel Xeon).", "r²SCAN relaxation (19 atoms, 81 k-points, 7 steps): 27 s on 16 vCPUs (Intel Xeon).", "r²SCAN single point with band energies (19 atoms, 100 k-points, bands at 90 k-points): 22 s on 16 vCPUs (Intel Xeon).", "r²SCAN single point with band energies (19 atoms, 100 k-points, bands at 12 k-points): 14 s on 4 vCPUs (Intel Xeon).", "r²SCAN+SOC single point with band energies, 2 runs (19 atoms, 54 k-points): 14 s (with a search for the band edges over many further k-points) and 15 s (bands at 10 k-points) on 16 vCPUs.", "Together these used 26 vCPU-minutes."]}}